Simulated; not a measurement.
{"formula": "Ba2AlTaO6", "space_group": "Fm-3m", "property": "Seebeck coefficient against doping and temperature", "of": {"carriers": "electrons"}, "method": {"name": "Boltzmann equation at a constant relaxation time, on r²SCAN's bands with spin–orbit coupling", "program": "The DFT code and BoltzTraP2 26.3.1", "known_error": "In our only tests with gaps over 1 eV in r²SCAN, on three oxides and TiCoSb, whose gaps reach 2.2 eV, it fell short of all 14 measured coefficients, typically by a third."}, "notes": ["BoltzTraP2 interpolated the bands from 61 k-points that symmetry leaves distinct, and misses further points near the edges by about 1 meV.", "Each mass is that of one parabolic band with as many electrons and the same conductivity or Seebeck coefficient.", "While one sign of carrier conducts, the coefficient depends on how the relaxation time changes with energy, and not on its length. The second set of values has scattering in proportion to the density of states, which in doped crystals missed measurements by more, nearly always falling short, and sometimes had the wrong sign.", "Doping only moves the Fermi level in the static crystal's bands, which is crude at 10²¹ per cm³. Phonon drag and polarons are left out, and whether the crystal can be so doped or so heated isn't calculated.", "The remaining notes are on the crystal's structure and ground state.", "In a wide-gap oxide of Ti, V, Nb, Ta, Mo or W, the gap in r²SCAN is typically 0 to 15% below the measured edge of absorption, by our tests.", "With spin–orbit coupling a gap in r²SCAN is usually too narrow, so it needn't be nearer the real one than the gap without."], "structure": {"cell": {"a": 7.974}, "sites": [["Ba", "8c", 0.25, 0.25, 0.25], ["Al", "4a", 0, 0, 0], ["Ta", "4b", 0.5, 0.5, 0.5], ["O", "24e", 0.2479, 0, 0]], "relaxed_in": "r²SCAN", "starting_structure": "a calculated one from the Alexandria database"}, "values": {"net_doping_per_cm3": [1e+18, 1e+19, 1e+20, 1e+21], "seebeck_coefficient_microvolt_per_K": {"300 K": [-590, -393, -209, -87], "600 K": [-710, -512, -318, -152], "900 K": [-772, -574, -378, -193]}, "seebeck_coefficient_with_scattering_by_density_of_states_microvolt_per_K": {"300 K": [-514, -318, -140, -30], "600 K": [-621, -423, -232, -79], "900 K": [-688, -490, -295, -122]}, "conductivity_over_relaxation_time_1e18_per_ohm_m_s": {"300 K": [0.024, 0.23, 2.3, 20], "600 K": [0.021, 0.2, 2.0, 18], "900 K": [0.018, 0.18, 1.8, 17]}, "fermi_level_above_the_conduction_band_bottom_eV": {"300 K": [-0.11, -0.05, 0.02, 0.14], "600 K": [-0.29, -0.17, -0.04, 0.12], "900 K": [-0.49, -0.31, -0.13, 0.07]}, "conductivity_mass_in_electron_masses": {"300 K": [1.2, 1.2, 1.2, 1.4], "600 K": [1.4, 1.4, 1.4, 1.5], "900 K": [1.6, 1.6, 1.6, 1.7]}, "seebeck_mass_in_electron_masses": {"300 K": [2.1, 2.1, 2.2, 3.1], "600 K": [2.7, 2.7, 2.7, 3.1], "900 K": [2.9, 2.9, 2.9, 3.0]}, "highest_power_factor_over_relaxation_time_1e10_W_per_m_K2_s": {"300 K": 15, "600 K": 42, "900 K": 62}, "doping_at_that_power_factor_per_cm3": {"300 K": 1e+21, "600 K": 1e+21, "900 K": 1e+21}, "seebeck_coefficient_at_that_power_factor_microvolt_per_K": {"300 K": -87, "600 K": -152, "900 K": -193}, "with_a_coefficient_of_at_least_100_microvolt_per_K": {"highest_power_factor_over_relaxation_time_1e10_W_per_m_K2_s": {"300 K": 14}, "doping_at_that_power_factor_per_cm3": {"300 K": 7e+20}, "seebeck_coefficient_at_that_power_factor_microvolt_per_K": {"300 K": -101}}, "gap_of_these_bands_eV": 4.03}, "ground_state": {"method": "r²SCAN", "program": "dft", "energy_above_hull_meV_per_atom": 0, "magnetic_order": "none"}, "notes_on_the_results": {"notes": ["The bands have a gap of 4.03 eV, against a gap of 4.14 eV without spin–orbit coupling.", "Within 0.3 eV of their bottom, the conduction bands have minima at Γ (one valley, shared by 2 bands).", "The highest power factor is sought among the dopings of 10¹⁷ to 10²¹ per cm³ that give the coefficient the carriers' own sign, and leave the Fermi level within 0.5 eV of the gap. At 300, 600 and 900 K it is still rising at one of those limits. At 300 K its coefficient is under 100 μV/K in size, so the carriers' own conduction of heat would leave a poor thermoelectric."]}, "run_times": {"this_property": ["r²SCAN+SOC single point with band energies, 2 runs (10 atoms, 4×4×4 k-mesh): 8 s (bands at 2 k-points) and 16 s (bands at 20 k-points) on 4 vCPUs (AMD EPYC).", "r²SCAN+SOC single point with band energies (10 atoms, 4×4×4 k-mesh, bands at 59 k-points): 9 s on 16 vCPUs (AMD EPYC).", "BoltzTraP2, band interpolation and Boltzmann transport (10 atoms, 12 bands, 61 irreducible k-points): 6 s on 4 vCPUs (AMD EPYC).", "BoltzTraP2, band interpolation and search for valleys (10 atoms, 12 bands, 61 irreducible k-points): 3 s on 4 vCPUs (AMD EPYC).", "Together these used 4.6 vCPU-minutes."]}}